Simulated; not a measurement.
{"formula": "Ca3InAs2N", "space_group": "Immm", "property": "band gap", "method": {"name": "HSE06, without phonons or spin–orbit coupling, but for the values that name the coupling", "program": "dft"}, "notes": ["The change that spin–orbit coupling makes to the gap is from HSE06 made self-consistent with it.", "In our tests on 16 gaps under 4 eV, HSE06 with the coupling was 0.2 eV narrower than measured on average, and it can be 1 eV narrower in an ionic crystal."], "caution": "Some of these results are doubtful; see the notes after them.", "values": {"band_gap_eV": 0.08, "gap_type": "direct", "valence_top_at": "Γ", "conduction_bottom_at": "Γ", "least_direct_gap_eV": 0.08, "band_gap_with_spin_orbit_eV": 0.0}, "structure": {"cell": {"a": 4.421, "b": 4.594, "c": 15.184}, "sites": [["Ca", "2a", 0, 0, 0], ["Ca", "4j", 0.5, 0, 0.335], ["In", "2c", 0.5, 0.5, 0], ["As", "4j", 0.5, 0, 0.1374], ["N", "2d", 0.5, 0, 0.5]], "relaxed_in": "r²SCAN", "starting_structure": "a calculated one from the Alexandria database"}, "ground_state": {"method": "r²SCAN", "program": "dft", "energy_above_hull_meV_per_atom": 43, "band_gap_eV": 0.0, "magnetic_order": "none"}, "notes_on_the_results": {"notes": ["With the coupling, the bands touch or nearly do, so any gap is under 0.05 eV.", "The real crystal may still have a narrow gap.", "The remaining notes are on the crystal's structure and ground state.", "The ground state's bands, in r²SCAN, touch or overlap only slightly, and that functional can close a real gap."], "on_the_method": {"known_error": "In our tests on 27 semiconductors to which it gave under 1 eV, HSE06 missed the measured gap by 0.2 eV on average."}}, "run_times": {"this_property": ["HSE06 single point with band energies, 4 runs (7 atoms, 144 k-points): from 73 s (bands at 3 k-points) to 93 s (bands at 4 k-points) on 16 vCPUs (AMD EPYC), summing to 5.6 min.", "r²SCAN+SOC single point with band energies (7 atoms, 192 k-points, with a search for the band edges over many further k-points): 17 s on 16 vCPUs (AMD EPYC).", "HSE06+SOC single point with band energies (7 atoms, 144 k-points, bands at 2 k-points): 8.1 min on 16 vCPUs (AMD EPYC).", "Together these used 3.7 vCPU-hours."]}}